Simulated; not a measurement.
{"formula": "SnW(PO4)2", "space_group": "C2/m", "property": "Mössbauer parameters", "of": {"nucleus": "119Sn"}, "method": {"name": "r²SCAN", "program": "dft", "known_error": "In our tests its isomer shifts missed 27 measured ones by 0.12 mm/s on average, and its splittings were typically a quarter off, and too large for tin(II)."}, "notes": ["The parameters are for atoms at rest. Velocities are for the γ ray of 23.87 keV. They are calculated without the U, on the structure and in the magnetic order that r²SCAN+U gave. The splitting has the sign of eQVzz, for the excited level's tabulated quadrupole moment Q of −132 mb (Stone, IAEA, INDC(NDS)-0833, 2021).", "The hyperfine field rests on the calculated magnetic order, leaves out its orbital and dipolar parts, and isn't given as a value. At Sb in Pd₂MnSb it was 15% too large (Phys. Rev. C 13, OSTI 7362589).", "The isomer shift is against CaSnO₃ or SnO₂, from the density at the nucleus by a straight line that is fitted to the measured shifts of 27 sites. How well it ranks similar crystals hasn't been tested.", "Spin–orbit coupling is left out, which can move the gradients at and beside Sn and W. In our tests it moved some heavy elements' by next to nothing, and Bi's in Bi₂Se₃ by over half.", "The gradients are those of the magnetic state, whose order, uneven filling of the orbitals or slight distortion can give a site a gradient or an asymmetry that the structure's symmetry forbids.", "The remaining notes are on the crystal's structure and ground state.", "The gap in r²SCAN+U may be too narrow, but a U on Mo or W can also open a gap in a crystal that is really a metal.", "The magnetic orders were compared without spin–orbit coupling, which is strong on W, and can change which is lowest.", "r²SCAN+U can choose the wrong magnetic order, or give one to a crystal that really has none."], "caution": "The crystal's structure or ground state is in some doubt; see the notes after the results.", "structure": {"cell": {"a": 8.071, "b": 5.328, "c": 7.459, "beta": 92.21}, "sites": [["Sn", "2a", 0, 0, 0], ["W", "2c", 0, 0, 0.5], ["P", "4i", 0.364, 0, 0.7217], ["O", "4i", 0.24, 0, 0.5588], ["O", "4i", 0.2903, 0, 0.9039], ["O", "8j", 0.0269, 0.2614, 0.2983]], "relaxed_in": "r²SCAN+U (U = 3 eV on W)", "starting_structure": "a calculated one from the Alexandria database"}, "values": {"sites": {"Sn": {"isomer_shift_mm_per_s": 4.61, "quadrupole_splitting_mm_per_s": 0.75, "Vzz_1e21_V_per_m2": -8.2, "asymmetry": 0.8, "Vzz_axis": "at 29° to its shortest bond (to O)", "contact_hyperfine_field_T": null}}}, "ground_state": {"method": "r²SCAN+U", "program": "dft", "energy_above_hull_meV_per_atom": 39, "magnetic_order": "antiferromagnetic"}, "notes_on_the_results": {"notes": ["At Sn the calculation gives a contact hyperfine field of zero.", "By Löwdin's projections, Sn's valence shell holds 1.96 s and 0.92 p electrons, of which the p orbital along the axis of Vzz holds 0.37 electrons, and the two across it 0.28 each on average. These counts move charge from anions to cations, so they compare only between sites with like neighbours, and to about 0.03 electron. In our tests an imbalance of under 0.2 electron followed the gradient poorly. In a few test crystals an s electron was worth about +3.6 mm/s of shift, and a p electron −0.4.", "The remaining notes are on the crystal's structure and ground state.", "The lowest calculated mixture of competing phases rests on the fitted energy of W, with which that metal's compounds are usually off by 0.1 eV for each of its atoms, and seldom by over 0.3. Alloys and other metal-rich compounds of W are left out in r²SCAN+U, and one of them might lower the mixture.", "The electrons with a U may settle in several states, and this is the lowest that a search found in this cell."]}, "run_times": {"this_property": ["r²SCAN single point, 3 runs (24 atoms, spin-polarised): from 33 s (45 k-points) to 94 s (128 k-points) on 16 vCPUs (AMD EPYC), summing to 3.3 min.", "r²SCAN single point with electric field gradients (24 atoms, 128 k-points, spin-polarised): 56 s on 16 vCPUs (AMD EPYC).", "Together these used 67 vCPU-minutes."]}}